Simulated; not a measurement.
{"film": "amorphous In–Ga oxide (In:Ga = 1:1)", "defect": "two H in an oxygen vacancy", "method": "Plane-wave PAW DFT in VASP 6.6.1, with the potentials In_d, Ga_d_GW, Zn, O and H, at 450 eV, in a periodic amorphous cell of about 72 metal atoms, made self-consistent at the one k-point (¼, ¼, ¼). Each run begins with a rough one in PBEsol, which in a charged cell gives a BRMIX warning, as it starts from neutral atoms. Every run is a single point at a structure that r²SCAN relaxed in our DFT code, in a cell that a learned potential had quenched. A defect's structure is a minimum from a search about one site. It needn't be the lowest there, nor its charge the stable one. The cell has one defect for about 100 O, and a uniform background cancels any charge. Its O are matched to the perfect film's by the least movement, which also names any vacant site, and a distance from the defect is from the nearest of that site and its H. r²SCAN and LAK are meta-GGAs, and HSE06 is a screened hybrid. A hyperfine coupling, as ESR or ENDOR sees it, is between the cell's one unpaired electron and a nucleus, with the atoms at rest, scalar relativity and no spin–orbit coupling. It has an isotropic (Fermi contact) part and a dipolar one, and its principal values include both. The core's polarisation is included for O, and left out for the metals. The nuclear g-factors are 5.586 for ¹H, −0.758 for ¹⁷O, 1.231 for ¹¹⁵In, 1.344 for ⁶⁹Ga and 0.350 for ⁶⁷Zn, from PySCF's table. An atom's spin is that within its own sphere, so the atoms' spins add up to less than one, and H's small sphere holds only about 37% of a neutral H atom's. The spread is the share of the atoms over which the spin lies, by the participation ratio of their spins' sizes. The pattern's standard deviation is that in field of all the ESR lines together, resolved splittings included, from the couplings of all the cell's In, Ga and H, taken as those isotopes, over all directions, at a g of 2 and in a much greater field. It isn't one line's width, and where one nucleus gives most of it, ESR may see separate lines. In, Ga and Zn count as bonded to O within 2.65, 2.35 and 2.5 Å, and to H within 2.45, 2.2 and 2.25, and H to O within 1.3.", "film's_making": "The film is modelled by 8 cubic, periodic and stoichiometric cells of 180 atoms, with no surface and no hydrogen of their own. A learned potential cooled each from a melt, at 10 K/ps from 1,900 to 700 K, at no pressure. r²SCAN relaxed the cells to zero pressure, though a cube keeps a shear stress of about 1 GPa, and aged them: it put a vacancy (neutral, and +2) or a proton at each O, or a hydride beside each metal atom, relaxed, undid that and relaxed again, and kept any form that was over 0.04 eV lower with no O–O or metal–metal bond. A wider search can still find lower ones. A sputtered or ALD film isn't made so, and its structure may differ.", "known_errors": "Such a form is almost never the stable one, and many sites have none. Of about 2,100, 99% lay over the mean of the two neighbouring charges in HSE06, and a neutral H atom by 1.7 to 3.2 eV. In eight small radicals in r²SCAN, each element's largest principal values were on average within 3% of those of PySCF with all electrons. In another, whose spin lies in a p orbital of O, r²SCAN's isotropic part there was 50% too large, and HSE06's 4%. At a Zn with spin in its d shell, the core's term that is left out can exceed the isotropic coupling. In six defects' cells in r²SCAN, four k-points moved the largest isotropic coupling by at most 3%, though in three the gap closed, so a larger cell, which wasn't tried, might not hold the electron so. LAK's and HSE06's values are at r²SCAN's structure, and would differ at their own. No second code has repeated a film.", "lab_check": "Against the largest principal values at ten nuclei, of interstitial Zn in ZnSe, H in CaF₂, muonium in MgO and the radicals ZnH, GaO and InO, HSE06's median miss was 5%, with eight within 30%, which passes our bars of 15% and three quarters. r²SCAN's was 5%, and LAK's 6%. But the only Ga and In among them, in GaO and InO, were 46 and 68% too small in HSE06, 30 and 44% in r²SCAN, and 10 and 12% in LAK. We found no measured coupling of a vacancy, or in a film.", "series": "Hyperfine couplings: pairs of H in oxygen vacancies in amorphous In–Ga oxide (In:Ga = 1:1)", "cell": {"name": "cell 7, site 116", "atoms_with_no_defect": "In36 Ga36 O108", "side_Å": 13.26, "film's_density_g/cm³": 6.02}, "charge": "+1", "hydrogen_is": "H₂", "metals_about_the_vacant_site_in_the_perfect_film": "Ga3", "atoms_within_4_Å_of_the_defect_or_described_below,_by_their_numbers_in_this_cell,_xyz_in_Å": "the vacant site: 0.42 0.85 -0.39; H 179: 0.00 0.00 0.00; H 180: -0.40 -0.48 -0.56; Ga 68: -0.48 2.04 -1.48; O 167: 1.03 1.06 -2.14; Ga 60: 0.64 0.57 1.79; In 15: -1.93 -0.95 -2.09; Ga 41: 2.43 0.13 -1.33; O 151: 2.62 0.53 0.51; O 161: -1.16 0.24 2.21; O 149: -1.54 2.43 0.17; O 136: -2.87 -0.29 0.21; In 26: 0.64 -2.87 -0.79; O 84: -1.28 -2.91 -1.61; O 141: 1.76 -1.50 -2.06; O 155: -0.52 -2.77 1.14; O 106: -1.69 1.19 -2.53; O 124: 1.35 -1.00 2.42; Ga 39: -2.42 1.21 1.21; In 31: -2.28 -1.84 1.54; O 90: 0.19 3.71 -1.64; O 95: 2.33 3.34 0.41; O 133: 0.92 2.23 2.53; O 175: -0.90 -1.32 -3.89; In 4: 0.90 -0.36 -3.80; Ga 55: 2.97 -1.16 1.50; O 96: 2.22 -2.75 0.58; Ga 63: 3.62 2.15 0.95; Ga 50: 1.10 3.95 1.72; Ga 48: 0.85 -2.99 2.41; O 85: -3.93 -0.84 -2.27; In 16: -1.40 -4.96 -2.22; In 1: -2.16 4.45 0.66", "about_this_form": ["In r²SCAN this form's highest filled level lies over the conduction edge or within 0.3 eV of it, so in a larger cell the band may take its electrons."], "electrons": "one more than O²⁻, OH⁻, H⁻ and H₂ need", "energy_over_the_mean_of_the_two_neighbouring_charges'_forms_in_HSE06_in_dft,_which_is_positive_if_this_form_is_never_the_stable_one_eV": 1.74, "spin's_spread": {"r²SCAN": 0.059, "LAK": 0.054, "HSE06": 0.05}, "atom_with_the_most_spin_in_its_sphere": {"r²SCAN": "Ga 60", "LAK": "Ga 60", "HSE06": "Ga 60"}, "nuclei,_which_are_any_H_and_the_atoms_with_the_most_spin_or_contact_density": [{"nucleus": "¹H of atom 180", "neighbours_(and_how_many_O_each_metal_has)": "In at 2.21 Å (5 O); nearest O at 2.60 and 2.63 Å; H at 0.843 Å", "spin_in_s,_p_and_d": {"r²SCAN": "0.043 0.002 0.000", "LAK": "0.046 0.003 0.000", "HSE06": "0.046 0.003 0.000"}, "isotropic_coupling_MHz": {"r²SCAN": 174, "LAK": 186, "HSE06": 181}, "principal_values_MHz": {"r²SCAN": [166, 167, 189], "LAK": [178, 179, 202], "HSE06": [173, 174, 196]}}, {"nucleus": "¹H of atom 179", "neighbours_(and_how_many_O_each_metal_has)": "Ga at 1.98 Å (3 O); nearest O at 2.51 and 2.60 Å; H at 0.843 Å", "spin_in_s,_p_and_d": {"r²SCAN": "0.013 0.007 0.000", "LAK": "0.013 0.007 0.000", "HSE06": "0.014 0.008 0.000"}, "isotropic_coupling_MHz": {"r²SCAN": 48.6, "LAK": 48.3, "HSE06": 51.9}, "principal_values_MHz": {"r²SCAN": [32.0, 33.8, 79.9], "LAK": [29.8, 31.8, 83.1], "HSE06": [34.2, 36.4, 85.2]}}, {"nucleus": "⁶⁹Ga of atom 60", "neighbours": "O at 1.83, 1.84 and 1.87 Å; H at 1.98 Å; nearest metal Ga at 2.92 Å", "from_the_defect_Å": 1.98, "in_the_perfect_film": "O at 1.85, 1.88, 1.89 and 1.89 Å; nearest metal Ga at 2.96 Å", "moved_from_there_Å": 0.31, "spin_in_s,_p_and_d": {"r²SCAN": "0.063 0.071 0.009", "LAK": "0.067 0.076 0.009", "HSE06": "0.066 0.076 0.011"}, "isotropic_coupling_MHz": {"r²SCAN": 1234, "LAK": 1315, "HSE06": 1274}, "principal_values_MHz": {"r²SCAN": [1186, 1187, 1327], "LAK": [1260, 1262, 1422], "HSE06": [1224, 1225, 1375]}}, {"nucleus": "¹¹⁵In of atom 15", "neighbours": "O at 2.01, 2.11, 2.12, 2.20 and 2.57 Å; H at 2.21 Å; nearest metal In at 3.36 Å", "from_the_defect_Å": 2.21, "in_the_perfect_film": "O at 2.03, 2.10, 2.10, 2.13 and 2.49 Å; nearest metal In at 3.41 Å", "moved_from_there_Å": 0.13, "spin_in_s,_p_and_d": {"r²SCAN": "0.041 0.029 0.008", "LAK": "0.040 0.032 0.007", "HSE06": "0.047 0.032 0.009"}, "isotropic_coupling_MHz": {"r²SCAN": 1263, "LAK": 1124, "HSE06": 1318}, "principal_values_MHz": {"r²SCAN": [1228, 1231, 1329], "LAK": [1086, 1090, 1198], "HSE06": [1278, 1281, 1394]}}, {"nucleus": "¹⁷O of atom 84", "neighbours_(and_how_many_O_each_metal_has)": "In at 2.09 Å (5 O), In at 2.12 Å (5 O), In at 2.14 Å (6 O)", "from_the_defect_Å": 2.78, "in_the_perfect_film": "In at 2.10 Å (5 O), In at 2.11 Å (5 O), In at 2.18 Å (6 O)", "moved_from_there_Å": 0.16, "spin_in_s,_p_and_d": {"r²SCAN": "0.006 0.027 0.000", "LAK": "0.006 0.031 0.000", "HSE06": "0.007 0.028 0.000"}, "isotropic_coupling_MHz": {"r²SCAN": -56.6, "LAK": -54.1, "HSE06": -59.9}, "principal_values_MHz": {"r²SCAN": [-51.2, -51.3, -67.2], "LAK": [-48.5, -48.8, -64.9], "HSE06": [-53.9, -54.1, -71.8]}}, {"nucleus": "¹⁷O of atom 151", "neighbours_(and_how_many_O_each_metal_has)": "Ga at 1.89 Å (4 O), Ga at 1.95 Å (4 O), Ga at 2.00 Å (5 O)", "from_the_defect_Å": 2.4, "in_the_perfect_film": "Ga at 1.87 Å (4 O), Ga at 1.92 Å (5 O), Ga at 2.01 Å (5 O)", "moved_from_there_Å": 0.21, "spin_in_s,_p_and_d": {"r²SCAN": "0.006 0.027 0.000", "LAK": "0.006 0.032 0.000", "HSE06": "0.006 0.027 0.000"}, "isotropic_coupling_MHz": {"r²SCAN": -54.0, "LAK": -56.5, "HSE06": -53.7}, "principal_values_MHz": {"r²SCAN": [-48.4, -48.5, -65.1], "LAK": [-50.3, -50.5, -68.8], "HSE06": [-47.9, -48.0, -65.2]}}, {"nucleus": "¹¹⁵In of atom 16", "neighbours": "O at 2.14, 2.14, 2.16, 2.17, 2.23 and 2.28 Å; nearest metal In at 3.25 Å", "from_the_defect_Å": 4.87, "in_the_perfect_film": "O at 2.13, 2.16, 2.17, 2.18, 2.24 and 2.28 Å; nearest metal In at 3.24 Å", "moved_from_there_Å": 0.1, "spin_in_s,_p_and_d": {"r²SCAN": "0.008 0.003 0.001", "LAK": "0.007 0.004 0.001", "HSE06": "0.008 0.004 0.001"}, "isotropic_coupling_MHz": {"r²SCAN": 252, "LAK": 195, "HSE06": 218}, "principal_values_MHz": {"r²SCAN": [248, 249, 260], "LAK": [190, 191, 203], "HSE06": [213, 214, 227]}}, {"nucleus": "¹¹⁵In of atom 1", "neighbours": "O at 2.03, 2.05, 2.13 and 2.17 Å; nearest metal Ga at 3.29 Å", "from_the_defect_Å": 4.56, "in_the_perfect_film": "O at 2.04, 2.05, 2.11 and 2.11 Å; nearest metal Ga at 3.36 Å", "moved_from_there_Å": 0.21, "spin_in_s,_p_and_d": {"r²SCAN": "0.003 0.000 0.000", "LAK": "0.002 0.000 0.000", "HSE06": "0.002 0.000 0.000"}, "isotropic_coupling_MHz": {"r²SCAN": 83.4, "LAK": 54.2, "HSE06": 49.1}, "principal_values_MHz": {"r²SCAN": [82.8, 82.9, 84.5], "LAK": [53.4, 53.6, 55.6], "HSE06": [48.3, 48.4, 50.5]}}], "ESR_pattern's_standard_deviation_mT": {"whole": {"r²SCAN": 142.6, "LAK": 129.1, "HSE06": 146.9}, "without_the_nucleus_that_adds_most": {"r²SCAN": 59.2, "LAK": 57.8, "HSE06": 57.1}}, "run_times": ["r²SCAN single point with spin, and hyperfine couplings, in VASP (181 atoms): 2,631 s on 16 vCPUs (AMD EPYC).", "LAK single point with spin, and hyperfine couplings, in VASP (181 atoms): 3,484 s on 16 vCPUs (AMD EPYC).", "HSE06 single point with spin, and hyperfine couplings, in VASP (181 atoms): 4,209 s on 32 vCPUs (Intel Xeon)."]}